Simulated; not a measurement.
{"formula": "LaNi2O4", "space_group": "C2/c", "property": "effective masses", "method": {"name": "r²SCAN+U without spin–orbit coupling or phonons, as the bare bands' conductivity masses, averaged over each edge's carriers at 300 K", "program": "The DFT code and BoltzTraP2 26.3.1"}, "notes": ["A carrier's mass is the harmonic mean over directions.", "The distance to the next band is the least at one k-point, among the states within 0.1 eV of the edge.", "A density-of-states mass is that of one band with both spins which would hold as many carriers.", "The moments are held in their order, which a real crystal may have lost at 300 K. Another order, even of nearly the same energy, can halve or double a heavy mass.", "These masses can depend strongly on the U, and with the same U two codes differed by a quarter in one of our tests. Real carriers in such a crystal may hop as small polarons, which are left out.", "Coordinates of k are in the reciprocal axes of the conventional cell.", "The remaining notes are on the crystal's structure and ground state.", "In our tests on oxides of divalent Mn or Ni, the gap in r²SCAN with a U was mostly too narrow, by up to 1.8 eV.", "r²SCAN+U can choose the wrong magnetic order, or give one to a crystal that really has none.", "With a U, an order of the d orbitals can distort a crystal far more than it really does."], "caution": "Some of these results are doubtful; see the notes after them.", "values": {"electron_mass_mₑ": 0.86, "electron_masses_by_direction_mₑ": {"at 5° from the normal to the bc plane": 0.56, "along b": 0.7, "at 5° from c": 3.8}, "electron_density_of_states_mass_mₑ": 0.7, "effective_density_of_conduction_states_at_300_K_per_cm3": 1.5e+19, "conduction_bottom_at": "zone-boundary point k = (0, 1, 0)", "distance_to_the_next_conduction_band_of_its_spin_eV": 0.72, "distance_to_the_conduction_bottom_of_the_other_spin_eV": 0.31, "hole_mass_mₑ": 4.6, "hole_masses_by_direction_mₑ": {"at 8° from the normal to the ab plane": 2.4, "at 8° from a": 7.6, "along b": 9.8}, "hole_density_of_states_mass_mₑ": 3.8, "effective_density_of_valence_states_at_300_K_per_cm3": 1.8e+20, "valence_top_at": "zone-boundary point k = (0, 1, 0)", "distance_to_the_next_valence_band_of_its_spin_eV": 0.08, "distance_to_the_valence_top_of_the_other_spin_eV": 0.62}, "structure": {"cell": {"a": 7.595, "b": 9.852, "c": 5.862, "beta": 129.94}, "sites": [["La", "4e", 0, 0.3708, 0.25], ["Ni", "4a", 0, 0, 0], ["Ni", "4c", 0.25, 0.25, 0], ["O", "8f", 0.1054, 0.1795, 0.5988], ["O", "8f", 0.2143, 0.4338, 0.8058]], "relaxed_in": "r²SCAN+U (U = 2.4 eV on Ni)", "starting_structure": "a guess, made by putting other elements into another crystal's structure, and relaxing or resizing it with learned potentials"}, "ground_state": {"method": "r²SCAN+U", "program": "dft", "energy_above_hull_meV_per_atom": 148, "magnetic_order": "ferromagnetic"}, "notes_on_the_results": {"notes": ["The gap of these bands, 0.89 eV, is well under HSE06's, 2.09, but HSE06 can overstate the gaps of such compounds, so either may be the nearer.", "The remaining notes are on the crystal's structure and ground state.", "The crystal's relaxation began in space group I4_1/a with 14 atoms in the primitive cell, and didn't keep that symmetry.", "The gap depends on the magnetic order: on the k-points of the final runs in r²SCAN+U, an order with opposed spins at +1.3 meV per Ni has a gap about 0.4 eV wider than the given order's."], "on_the_method": {"known_error": "We have no test on magnets or on bands as narrow as its holes', whose masses depend strongly on the functional and the U, and whose real carriers often hop as small polarons."}}, "run_times": {"this_property": ["r²SCAN+U single point with band energies, 6 runs (14 atoms, 252 k-points, spin-polarised): from 17 s (bands at 1 k-point) to 36 s (bands at 320 k-points) on 16 vCPUs (AMD EPYC), summing to 3.0 min.", "BoltzTraP2, band interpolation and Boltzmann transport (14 atoms, 5 bands, 693 irreducible k-points): 12 s on 4 vCPUs (AMD EPYC).", "Together these used 49 vCPU-minutes."]}}